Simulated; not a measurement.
{"formula": "TlBa2(OH)7", "space_group": "C2/c", "property": "electric field gradients and quadrupole couplings", "method": {"name": "r²SCAN", "program": "dft", "known_error": "In our tests on 74 crystals, 83 quadrupole couplings of various elements lay typically 10% from the measured ones, and within 25% four times in five, though small ones can be far off."}, "notes": ["The gradients are for atoms at rest. Vzz is the tensor's principal value of largest size. A coupling is the size of eQVzz/h, for the isotope's tabulated quadrupole moment Q (Stone, IAEA, INDC(NDS)-0833, 2021). A site's number counts its element's sites in the structure's order.", "Spin–orbit coupling is left out, which can move the gradients at and beside Tl. In our tests it moved some heavy elements' by next to nothing, and Bi's in Bi₂Se₃ by over half.", "We haven't compared a gradient at Tl with measurement, so the known error doesn't cover it.", "Our tests had no ²H. Where water or a CH₃, NH₃ or NH₄ group turns, a measured coupling is an average, and can be far smaller.", "The remaining notes are on the crystal's structure and ground state.", "The gap in r²SCAN is typically 20 to 30% too narrow, by our tests."], "structure": {"cell": {"a": 11.915, "b": 6.512, "c": 10.591, "beta": 98.65}, "sites": [["Tl", "4c", 0.25, 0.25, 0], ["Ba", "8f", 0.1197, 0.1885, 0.6327], ["O", "4e", 0, 0.5099, 0.25], ["O", "8f", 0.0972, 0.051, 0.8986], ["O", "8f", 0.1678, 0.4539, 0.4575], ["O", "8f", 0.1894, 0.2081, 0.196], ["H", "4e", 0, 0.362, 0.25], ["H", "8f", 0.1073, 0.4834, 0.3855], ["H", "8f", 0.1322, 0.0603, 0.3577], ["H", "8f", 0.1385, 0.3222, 0.2023]], "relaxed_in": "r²SCAN", "starting_structure": "a calculated one from the Materials Project"}, "values": {"sites": {"Tl": {"Vzz_1e21_V_per_m2": -21.6, "asymmetry": 0.51}, "Ba": {"Vzz_1e21_V_per_m2": -4.16, "asymmetry": 0.41, "isotope": "137Ba", "quadrupole_coupling_size_MHz": 23.8, "highest_NQR_line_MHz": 12.2}, "O1": {"Vzz_1e21_V_per_m2": 13.6, "asymmetry": 0.11, "Vzz_axis": "along b (towards a neighbouring H)", "isotope": "17O", "quadrupole_coupling_size_MHz": 8.44, "highest_NQR_line_MHz": 2.53}, "O2": {"Vzz_1e21_V_per_m2": 11.7, "asymmetry": 0.49, "Vzz_axis": "towards a neighbouring H", "isotope": "17O", "quadrupole_coupling_size_MHz": 7.22, "highest_NQR_line_MHz": 2.08}, "O3": {"Vzz_1e21_V_per_m2": -9.72, "asymmetry": 0.79, "Vzz_axis": "at 89° to the line to its nearest atom, an H", "isotope": "17O", "quadrupole_coupling_size_MHz": 6.02, "highest_NQR_line_MHz": 1.65}, "O4": {"Vzz_1e21_V_per_m2": 11.4, "asymmetry": 0.66, "Vzz_axis": "towards a neighbouring H", "isotope": "17O", "quadrupole_coupling_size_MHz": 7.03, "highest_NQR_line_MHz": 1.97}, "H1": {"Vzz_1e21_V_per_m2": 4.54, "asymmetry": 0.03, "isotope": "2H", "quadrupole_coupling_size_MHz": 0.314, "highest_NQR_line_MHz": 0.238}, "H2": {"Vzz_1e21_V_per_m2": 3.28, "asymmetry": 0.08, "isotope": "2H", "quadrupole_coupling_size_MHz": 0.227, "highest_NQR_line_MHz": 0.175}, "H3": {"Vzz_1e21_V_per_m2": 4.12, "asymmetry": 0.01, "isotope": "2H", "quadrupole_coupling_size_MHz": 0.285, "highest_NQR_line_MHz": 0.214}, "H4": {"Vzz_1e21_V_per_m2": 4.25, "asymmetry": 0.04, "isotope": "2H", "quadrupole_coupling_size_MHz": 0.294, "highest_NQR_line_MHz": 0.223}}}, "ground_state": {"method": "r²SCAN", "program": "dft", "energy_above_hull_meV_per_atom": 0, "magnetic_order": "none"}, "notes_on_the_results": {"notes": ["By Löwdin's projections, O1's p orbital along the axis of Vzz holds 1.46 electrons, and the two across it 1.80 each on average; O2's p orbital along the axis of Vzz holds 1.48 electrons, and the two across it 1.78 each on average; O4's p orbital along the axis of Vzz holds 1.48 electrons, and the two across it 1.78 each on average. These counts move charge from anions to cations, so they compare only between sites with like neighbours, and to about 0.03 electron. In our tests such counts followed large changes of a gradient, but not always those of about 10%."]}, "run_times": {"this_property": ["r²SCAN single point with electric field gradients (34 atoms, 108 k-points): 12 s on 16 vCPUs (AMD EPYC).", "r²SCAN single point (34 atoms, 108 k-points): 39 s on 16 vCPUs (Intel Xeon).", "Together these used 14 vCPU-minutes."]}}